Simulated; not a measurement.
{"formula": "BaB2Se6", "space_group": "Cmce", "property": "point defect", "of": {"defect": "P on Se's site", "site": ["Se", "16g", 0.208, 0.1853, 0.5921]}, "method": {"name": "r²SCAN supercell at one k-point, searched from several starting structures in PBEsol, corrected for its size, and set against HSE06's band edges", "program": "VASP 6.6.1, with our DFT code for the band edges and the permittivity, and pydefect 0.10.1 for the correction", "known_error": "Twenty-four acceptors' levels were 0.26 eV from measured ones on average, and mostly too deep; formation energies were 0.5 eV off for Schottky and Frenkel pairs, nearly all in halides, and a like calculation of neutral oxygen vacancies was 0.8 eV off."}, "notes": ["The remaining notes are on the crystal's structure and ground state.", "The gap in r²SCAN is typically 20 to 30% too narrow, by our tests."], "caution": "Some of these results are doubtful; see the notes after them.", "structure": {"cell": {"a": 11.398, "b": 7.715, "c": 10.515}, "sites": [["Ba", "4a", 0, 0, 0], ["B", "8d", 0.3867, 0, 0], ["Se", "8f", 0, 0.0993, 0.3634], ["Se", "16g", 0.208, 0.1853, 0.5921]], "relaxed_in": "r²SCAN", "starting_structure": "a measured one from the Crystallography Open Database"}, "values": {"host_band_gap_eV": 2.71, "stable_charges": [1, 0, -1], "transition_levels": [{"charges": "+1/0", "above_valence_band_eV": 0.74, "below_conduction_band_eV": 1.97}, {"charges": "0/-1", "above_valence_band_eV": 1.15, "below_conduction_band_eV": 1.57}], "formation_energy_with_fermi_level_at_valence_band_top_eV": {"+1": 1.12, "0": 1.86, "-1": 3.0}, "formation_energy_with_fermi_level_in_mid_gap_eV": 1.65, "growth_for_these_energies": {"favours_the_defect": "most", "chemical_potentials_from_elements_at_0_K_eV": {"P": -0.82, "Se": -0.11}, "in_equilibrium_with": ["solid Ba₂B₄Se₁₃ from the Materials Project", "solid BaB₂Se₄ (structure by analogy)", "solid BSe from our own calculations", "solid Ba₂P₂Se₆ from the Materials Project"]}, "unpaired_electrons": {"+1": 0, "0": 1, "-1": 0}, "capture_of_a_carrier": {"charge_before": 0, "captures": "electron", "zero_phonon_line_eV": 1.57, "relaxation_energy_eV": 0.6, "mean_phonon_energy_meV": 29, "huang_rhys_factor": null, "classical_barrier_to_nonradiative_capture_eV": 0.39, "emission_peak_if_radiative_eV": 0.96, "emission_width_at_300_K_eV": 0.44}}, "ground_state": {"method": "r²SCAN", "program": "our DFT code", "energy_above_hull_meV_per_atom": 4, "magnetic_order": "none"}, "notes_on_the_results": {"notes": ["Charges from +1 to −1 were calculated, in a supercell of 54 atoms whose images lie 10.5 Å apart. There, at one mean-value k-point, away from Γ, VASP relaxed ten defect structures with PBEsol, and then, with r²SCAN, the best at each charge that the defect held. A relaxation stops, often at its first step in the second functional, once it is predicted to gain under 4 meV more in the first or 8 meV in the second, and that gain is counted. One that runs out of steps may have up to 50 meV left. The size correction (after Kumagai and Oba) uses a static permittivity taken as 10.9 to 18.0 by axis. In our DFT code's perturbation theory with r²SCAN a polar vibration is too near zero in frequency to fix the permittivity, and that vibration is taken as real and very soft. Of two sites it is on the one that is lowest at a charge of −1, by 0.43 eV in PBEsol. Its other charges were started only there, and on another site its levels may differ.", "Aligned by the mean electrostatic potential, HSE06's valence-band top lies 0.33 eV below r²SCAN's, and its conduction-band bottom 0.34 eV above r²SCAN's, whose gap is 2.03 eV with the supercell's settings. Unless it is said below, a deep level stays put while those edges move, so its depth changes by that edge's shift.", "At a charge of −1, it has 1 B at 1.91 Å and 1 Se at 2.31 Å, where Se had 1 B at 2.04 Å and 1 Se at 2.38 Å. At a charge of 0, with one unpaired electron and 55% of the atoms' spin on one P, it has 1 B at 1.92 Å and 1 Se at 2.24 Å, where Se had 1 B at 2.04 Å and 1 Se at 2.38 Å. At a charge of +1, it has 1 B at 1.90 Å and 1 Se at 2.23 Å, where Se had 1 B at 2.04 Å and 1 Se at 2.38 Å, and lies 0.7 Å off the site.", "These energies put the crystal 4 meV per atom above its competing phases of other formulas, which is within the functional's error, so it is taken as level with them, which narrows the chemical potentials' range or fixes them.", "At a charge of 0 the defect can capture an electron from the conduction-band bottom, which frees 1.57 eV. The atoms then move, by 8.1 amu^½ Å in mass-weighted distance, and give 0.60 eV to phonons, so the emission peaks at 0.96 eV. Of that relaxation, 0.18 eV is the correction for the cell's size, mostly for the ions' polarisation beyond it. The motion and its forces are only those within the cell. By the forces that set off that motion, the phonons' mean energy is 29 meV, and so the Huang–Rhys factor is 21. That makes the band 0.31 eV wide at half its height in the cold, and 0.44 eV at 300 K. The two states' parabolas cross 0.39 eV up, which is the classical barrier to capture without light. Any error in HSE06's gap passes into these energies. Stiff modes rule the phonons' mean energy, and far softer ones the atoms' motion, so that Huang–Rhys factor can't be trusted. The electron is taken from its band's edge, though by this method it first traps itself in this crystal, by 0.70 eV, which would lower the zero-phonon line by as much. In our tests in GaN, this method's emission peaks were 0.15 to 0.9 eV too low.", "Only the nearest neighbours are listed, so longer bonds may be left out. HSE06 often makes so wide a gap too narrow, by a few tenths of an eV or, in the widest, by over 2 eV, so levels may lie further from one edge or both than is given, and one just inside the true gap may be missed. The edges' error also passes into the formation energies of charged states, and of those with a shallow or localised carrier."]}, "run_times": {"this_property": ["Our DFT code, r²SCAN single point, 2 runs (18 atoms): 11 s (24 k-points) and 25 s (96 k-points) on 4 vCPUs (AMD EPYC).", "Our DFT code, HSE06 single point with band energies (18 atoms, 24 k-points, bands at 3 k-points): 4.5 min on 16 vCPUs (AMD EPYC).", "Our DFT code, r²SCAN single point with band energies (18 atoms, 63 k-points, bands at 4 k-points): 19 s on 4 vCPUs (AMD EPYC).", "Our DFT code, r²SCAN DFPT Γ-point phonons, permittivity and Born charges with their ground state (18 atoms, 32 k-points, further k-points of its own for the field's response): 1.8 min on 16 vCPUs (AMD EPYC).", "Our DFT code, r²SCAN DFPT Γ-point phonons with their ground state (18 atoms, 144 k-points): 2.5 min on 16 vCPUs (AMD EPYC).", "pydefect, finite-size charge corrections, 11 runs: 2 s each on 4 vCPUs (Intel Xeon), summing to 22 s.", "Its runs, timed or not, include those on the perfect crystal, and any on an element, but not those behind its hull of competing phases."]}}